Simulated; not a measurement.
{"formula": "Rb2MnBrCl5", "space_group": "I4mm", "property": "magnetic ordering temperature, exchange couplings and magnons", "method": {"name": "r²SCAN+U+rVV10 (U = 1.7 eV on Mn) fit to collinear orders' energies, with a classical Monte Carlo", "program": "The DFT code and UppASD 6.0.2", "known_error": "On oxides and fluorides with a U it was mostly too low, and came within a quarter of the measured ordering temperature for 7 of 9 in our first test but only 1 of 11 in a second, where it gave 0.1 to 2 times the measured one, and it was far too high for a ferromagnetic iodide."}, "notes": ["The couplings are from the energies of collinear orders, with the relaxed crystal held. 10 runs were made, in cells of up to 36 atoms. The k-meshes have 72 to 150 points.", "The magnons are from linear spin-wave theory without anisotropy.", "The Curie–Weiss temperature is much rougher than an ordering temperature, and can have the wrong sign where couplings compete.", "A coupling's neighbours are the number of such pairs that an atom of its first site has, on average.", "With the same couplings, quantum spins S would have mean-field and Curie–Weiss temperatures (S + 1)/S times as large as these classical ones.", "With a U the couplings and magnons may still be too strong. Classical spins order too low, which can hide that in the temperature.", "The remaining notes are on the crystal's structure and ground state.", "In our tests on five chlorides and bromides, the gap in r²SCAN with a U was up to 1.5 eV too narrow.", "r²SCAN+U+rVV10 can choose the wrong magnetic order, or give one to a crystal that really has none."], "values": {"neel_temperature_K": 11, "mean_field_temperature_K": 16, "curie_weiss_temperature_K": -27, "model_keeps_the_order": true, "magnon_bandwidth_meV": 3.4, "fastest_magnon_speed_km_per_s": 2.5, "slowest_magnon_speed_km_per_s": 1.2, "mean_spins_with_what_they_induce_μB": {"Mn": 3.0}, "chief_couplings": [{"pair": "Mn–Mn", "distance_Å": 6.96, "neighbours": 8, "spins": "opposed", "J_meV": -0.69}, {"pair": "Mn–Mn", "distance_Å": 7.0, "neighbours": 4, "spins": "parallel", "J_meV": -0.23}, {"pair": "Mn–Mn", "distance_Å": 9.78, "neighbours": 2, "spins": "parallel", "J_meV": -0.08}, {"pair": "Mn–Mn", "distance_Å": 9.9, "neighbours": 4, "spins": "parallel", "J_meV": -0.08}]}, "structure": {"cell": {"a": 7.002, "c": 9.784}, "sites": [["Rb", "4b", 0, 0.5, 0], ["Mn", "2a", 0, 0, 0.2479], ["Br", "2a", 0, 0, 0.4996], ["Cl", "2a", 0, 0, 0.0123], ["Cl", "8c", 0.2316, 0.2316, 0.2504]], "relaxed_in": "r²SCAN+U+rVV10 (U = 1.7 eV on Mn)", "starting_structure": "a calculated one from the Alexandria database"}, "ground_state": {"method": "r²SCAN+U+rVV10", "program": "dft", "energy_above_hull_meV_per_atom": 21, "magnetic_order": "antiferromagnetic"}, "notes_on_the_results": {"notes": ["They are fitted to E = −Σ J e·e over pairs of unit vectors, so a positive J favours parallel spins. There are 3 couplings, out to 9.9 Å, which take in those of longer bonds. The fit misses the energies by 0.01 meV per spin, where those energies span 5.5 meV per spin.", "All of one atom's couplings add up to: Mn +4.05 meV. In such a sum each counts as positive where it favours this order. In the model, parallel spins lie 5.5 meV per spin above this order, with the structure held.", "In the model this order is stable against every small turn, so no spiral, canting or other order lies lower."]}, "run_times": {"this_property": ["r²SCAN+U+rVV10 single point, 6 runs (18 atoms, spin-polarised): from 57 s (150 k-points) to 2.7 min (147 k-points) on 4 vCPUs (Intel Xeon), summing to 11 min.", "r²SCAN+U+rVV10 single point, 4 runs (36 atoms, 72 k-points, spin-polarised): 95 s to 4.3 min each on 16 vCPUs (Intel Xeon), summing to 11 min.", "UppASD, classical Heisenberg Monte Carlo temperature scan with the model's ground state and spin waves (2 spins and 18 couplings per cell, supercells of some thousands of spins): 24 s on 16 vCPUs (AMD EPYC).", "Together these used 3.9 vCPU-hours."]}}